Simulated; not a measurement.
{"formula": "CuMn2O4", "space_group": "I4_1/amd", "property": "magnetic moments under pressure", "method": {"name": "r²SCAN+U (U = 1.7 eV on Mn), from cells of slightly less and more volume with the shape and atoms relaxed, at 0 K", "program": "dft", "known_error": "In our tests of r²SCAN on three strongly magnetic metals, the net moment's fall with pressure was within 12% of the measured one in two of them, but three times too small in YFe₂, and in 29 crystals whose d ln m/d ln V was 1 or more, another meta-GGA found no magnetic order in half, and typically differed by a factor of two in the rest."}, "notes": ["The remaining notes are on the crystal's structure and ground state.", "r²SCAN binds monovalent Cu in oxides too weakly against divalent Cu and the metal, by about 0.1 eV for each Cu atom in our test against measurement. So it makes Cu₂O unstable against CuO and Cu, though the real one is stable.", "r²SCAN+U can choose the wrong magnetic order, or give one to a crystal that really has none.", "With a U, an order of the d orbitals can distort a crystal far more than it really does."], "caution": "Some of these results are doubtful; see the notes after them.", "structure": {"origin_choice": 2, "cell": {"a": 5.797, "c": 8.796}, "sites": [["Cu", "4a", 0, 0.75, 0.125], ["Mn", "8d", 0, 0, 0.5], ["O", "16h", 0, 0.0261, 0.2574]], "relaxed_in": "r²SCAN+U (U = 1.7 eV on Mn)", "starting_structure": "a calculated one from the Materials Project"}, "values": {"log_moment_slope_with_log_volume": 0.52, "hydrostatic_bulk_modulus_GPa": 161}, "measured": ["Measured on CuMn2O4 (Fd-3m): bulk modulus 198 GPa."], "ground_state": {"method": "r²SCAN+U", "program": "dft", "energy_above_hull_meV_per_atom": 33, "magnetic_order": "ferrimagnetic", "kind_of_order_is_decided_in_this_method": false}, "notes_on_the_results": {"notes": ["With 2% less and more volume (steps of 0.02 in ln V), and the shape and atoms relaxed, in the same magnetic order, the pressure changes by +3.38 and −3.05 GPa, which is a bulk modulus of 161 GPa. Each 1% of volume changes a by 0.28% and c by 0.44%.", "The integral of the spin density's size, which is 1.22 μB per atom, changes by −1.04% when squeezed and by +1.03% when stretched, so d ln m/d ln V is 0.52. The net moment doesn't change.", "Its elastic constants didn't settle whether the structure is mechanically stable, and these results are for it with its symmetry kept.", "The remaining notes are on the crystal's structure and ground state.", "The crystal's relaxation began in space group Fd-3m with 14 atoms in the primitive cell, and didn't keep that symmetry.", "The crystal comes out as a metal with its U, which suits insulators: a U favours moments, and an order of charges or orbitals that would open a gap can be missed."]}, "run_times": {"this_property": ["r²SCAN+U relaxation in a fixed cell, 5 runs (14 atoms, 600 k-points, spin-polarised): from 12 s (1 step) to 28 s (4 steps) on 16 vCPUs (AMD EPYC), summing to 95 s."]}}